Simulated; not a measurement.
{"fragment": "Ru(PF3)4", "formula": "RuP4F12", "covered_by": "O*, 12 in the cell, or 7.5 a nm²", "face": "Ru(0001)", "about": "Part of a network of reactions for the thermal atomic layer deposition of Ru on itself. The slab was cut from the crystal at rev-vdW-DF2's lattice (a = 2.711, c = 4.276 Å), and is 6.4 Å thick, with its lowest 50% of atoms held. In rev-vdW-DF2's tests of this slab with Cl, CO and an adatom, a finer k-mesh than the energies' moved an energy of adsorption by up to 0.01 eV (0.5%), a wider cell (where the site was the same) by 0.01 eV (0.6%), and more held layers by 0.07 eV (3.3%), where the percentages are of those energies' mean size.", "method": "Plane-wave PAW DFT in our DFT code. rev-vdW-DF2 made the structures and vibrations, from starts that learned potentials proposed, and r²SCAN+rVV10, optB88-vdW and RPBE are single points on those structures. optB88-vdW is close kin to rev-vdW-DF2, so their agreement shows little. RPBE has no dispersion, so it binds large fragments too weakly, to the slab and to each other. A star marks what is adsorbed. Energies are electronic, with no zero-point energy unless they say so. PET-MAD ran with D3 dispersion. The slab is Ru100, with its lowest 50 atoms held, in a cell of 1.59 nm² by 25 Å, with a dipole correction. Its k-mesh is 2×2 shifted for structures and 3×3 shifted for energies, which are extrapolated from a Gaussian smearing of 0.2 eV. Each energy had a search for lower electronic states. rev-vdW-DF2's also tested for a magnet, and the other methods have spin only where it found one. In a bond or a structure the slab's atoms are marked (s) and the layer's (l), and z is from the slab's highest atom under the layer alone. Atoms count as bonded within 1.22 times the sum of their covalent radii plus 0.1 Å, and hollows of different stacking aren't told apart. Wavenumbers are with the slab held still, so by the reduced mass the stretch of a bond to one of its atoms is too low, by up to about half where that atom is much the lighter. The layer is held still too, so the stretch of a heavy atom's bond to one of its light atoms can be several times too low. The layer's copies are spectators, and whatever the equation names is added to them. Every structure has that same count, which stay whole on the slab but are arranged anew, and its energy is taken against the layer alone, as its own search arranged it, which needn't be the lowest way. What is added can squeeze the spectators into the rest of a small cell, which can cost more than on a wide face at this coverage. Only a metal atom that is added, bare or in a complex, may bond to spectators, and not if one of its ligands is their like. Any other bond to one counts as another species, and so as another step. Whether such a layer would form, or last at a process's temperature, isn't tested here.", "the_layer_alone_in_rev-vdW-DF2": {"copies_by_their_bonds": {"O to 3 Ru": 12}}, "known_errors": ["Against 9 binding energies of H, O and small molecules on Ru, Rh and Ir, derived from measurements, the mean absolute error was 0.33 eV (29% of the mean size) in rev-vdW-DF2, 0.49 (43%) in r²SCAN+rVV10, 0.33 (29%) in optB88-vdW and 0.29 (25%) in RPBE. In rev-vdW-DF2, all of them were too strong. RPBE's error is mostly that of NH₃ and two alkanes, which it binds too weakly or not at all. In rev-vdW-DF2, 7 differences between them of over 0.2 eV (0.61 on average) were 25% off, and 100% had the right sign. So rev-vdW-DF2 missed our pass mark (0.2 eV and 25%, with differences under 50% off and 85% right in sign). Trends between faces are barely tested. No measured case had a halogen, a precursor or a large ligand, or was on Mo or a compound.", "In all 26 whole reactions that were checked against tabulated enthalpies (of metal halides, carbonyls and RuO₄), all four methods put the way from the gaseous precursor to the film too far uphill, by a mean 1.6 to 1.9 eV a molecule (47% to 57% of the mean size). Their spread doesn't show this error, and how it's shared among the steps is unknown.", "That check is of clean faces. Among spectators only two values were checked, water's binding among O on Ru and CO's barrier to burning among O on Rh (with 0.44 of a layer, against the measured 0.5), and the mean absolute error was 0.18 eV (20% of the mean size) in rev-vdW-DF2, 0.33 (37%) in r²SCAN+rVV10, 0.18 (21%) in optB88-vdW and 0.27 (30%) in RPBE. These are too few for a pass.", "A lower arrangement may exist. A fragment that is no step's reactant has seldom had such a start.", "Of 161 random states and tops on covered faces, a search twice as long from another seed found one lower by over 0.1 eV for 29 (18%), by 1.12 eV at most, and only a higher one for 25. It found one for 1 of the 2 that had none.", "In 14 random cases with no spin in the narrower cells, VASP's r²SCAN+rVV10 gave the saddles' heights over their two ends within 0.008 eV of this program's on average (1.0% of their mean size), and 0.04 eV at worst."], "search": "The learned potential PET-MAD relaxed 56 starts, and then 32 changes to the lowest. One more had DFT's state on the clean face, held while the spectators settled. Some were set aside, as it broke up (25 starts); it bonded to a spectator (1 start). Another learned potential relaxed the lowest again. DFT relaxed 5 of the proposed structures.", "reaction": "Ru(solid) + 12 HF(g) + 4 PH3(g) → Ru(PF3)4* + 12 H2(g)", "its_energy_eV": {"covered": {"rev-vdW-DF2": -8.24, "r²SCAN+rVV10": -9.92, "optB88-vdW": -8.92, "RPBE": -3.65, "range": "6.27 eV, 82% of their mean size (1.68 eV without RPBE)", "signs": "agree"}, "clean": {"rev-vdW-DF2": -9.45, "r²SCAN+rVV10": -11.1, "optB88-vdW": -10.09, "RPBE": -5.17}}, "rise_from_the_clean_face_eV": {"rev-vdW-DF2": 1.21, "r²SCAN+rVV10": 1.17, "optB88-vdW": 1.16, "RPBE": 1.52, "range": "0.36 eV, 28% of their mean size (0.05 eV without RPBE)", "signs": "agree"}, "in_rev-vdW-DF2": {"bonded": "Ru to 3 Ru; F to 1 Ru (×2); P to 1 Ru", "bonded_on_the_clean_face": "Ru to 3 Ru; P to 1 Ru; F to 1 Ru", "bonds_to_the_slab_Å": {"Ru1–Ru(s)": [2.71, 2.76, 3.13], "F6–Ru(s)": [2.32], "P7–Ru(s)": [2.38], "F9–Ru(s)": [2.37]}, "own_bonds_Å": {"Ru1–P3": 2.25, "F2–P3": 1.61, "P3–F4": 1.59, "P3–F5": 1.57, "Ru1–P7": 2.4, "F6–P7": 1.67, "P7–F8": 1.63, "P7–F9": 1.64, "Ru1–P11": 2.25, "F10–P11": 1.57, "P11–F12": 1.56, "P11–F13": 1.57, "Ru1–P15": 2.27, "F14–P15": 1.56, "P15–F16": 1.57, "P15–F17": 1.57}, "bader_charge_e": -0.14, "bader_charges_e": {"Ru1": -0.0, "F2": -0.8, "P3": 2.3, "F4": -0.78, "F5": -0.8, "F6": -0.76, "P7": 2.01, "F8": -0.78, "F9": -0.78, "F10": -0.78, "P11": 2.45, "F12": -0.78, "F13": -0.79, "F14": -0.78, "P15": 2.48, "F16": -0.79, "F17": -0.78}, "work_function_eV": {"the_layer_alone": 6.06, "with_it": 5.83}, "wavenumbers_cm-1": "24 42 48 57 67 75 78 91 96 103 106 116 126 133 156 179 185 188 193 199 205 216 220 225 269 276 298 309 328 352 363 371 372 396 420 478 483 496 509 583 672 692 724 780 814 830 844 855 870 875 880", "to_the_nearest_spectators_Å": ["F5–O(l) 2.73", "F13–O(l) 2.92", "P15–O(l) 2.93"], "structure_Å": "Ru1 0.00 0.00 2.26; F2 -3.14 1.44 2.32; P3 -1.60 1.50 2.78; F4 -1.97 1.37 4.32; F5 -1.36 3.05 2.83; F6 1.98 -3.31 2.13; P7 1.74 -1.66 2.22; F8 1.81 -1.86 3.83; F9 3.32 -1.24 2.20; F10 0.94 1.06 5.22; P11 1.32 1.12 3.70; F12 2.85 0.84 3.84; F13 1.38 2.68 3.54; F14 -0.75 -2.95 3.65; P15 -1.05 -1.42 3.69; F16 -2.62 -1.45 3.66; F17 -0.85 -1.19 5.23; Ru(s) -1.83 -1.13 -0.01; Ru(s) 0.97 -1.24 0.00; Ru(s) -0.50 1.19 -0.12; Ru(s) 2.22 -3.56 -0.16; Ru(s) 3.60 -1.21 -0.16; O(l) -3.13 4.20 1.11; O(l) 2.13 4.20 1.16; O(l) -1.85 -2.69 1.18"}, "doubts": ["Some of these results are doubtful; see the notes after them."], "notes_on_the_results": {"doubts": ["In rev-vdW-DF2 1 of 5 starts of Ru(PF3)4* didn't stay as they were. The lowest of those became Ru(PF3)3* + PF3*, 0.53 eV below the given state, which may be short-lived.", "In rev-vdW-DF2 4 of 5 starts of Ru(PF3)4* on the clean face didn't stay as they were. The lowest of those became Ru(PF2)2(PF3)2* + 2 F*, 1.33 eV below the given state, which may be short-lived."]}, "run_times": ["a search for a fragment's layers with the learned potential PET-MAD (137 atoms): 3,325 s on 16 vCPUs (AMD EPYC).", "anneals by molecular dynamics, and relaxations with a learned potential, and not DFT (112 atoms): 113 s on one shared H100.", "relaxations with a learned potential, and not DFT, 2 runs (112 to 129 atoms): 1 to 2 s each on one shared H100.", "rev-vdW-DF2 relaxation of a slab in our DFT code, 9 runs (112 to 129 atoms): 83 to 721 s each on 16 vCPUs (AMD EPYC, Intel Xeon).", "rev-vdW-DF2 single point on a slab in our DFT code, with a search for lower electronic states, 4 runs (112 to 129 atoms): 46 to 2,650 s each on 16 vCPUs (AMD EPYC, Intel Xeon).", "a search for a fragment's poses with the learned potential PET-MAD (117 atoms): 1,348 s on 16 vCPUs (AMD EPYC).", "a search for a fragment's poses among spectators with the learned potential PET-MAD (129 atoms): 443 s on 16 vCPUs (Intel Xeon).", "a search for spectators' places around a held fragment with the learned potential PET-MAD (129 atoms): 100 s on 16 vCPUs (AMD EPYC).", "r²SCAN+rVV10 single point on a slab in our DFT code, with a search for lower electronic states, 2 runs (112 to 129 atoms): 363 to 748 s each on 16 vCPUs (AMD EPYC, Intel Xeon).", "optB88-vdW single point on a slab in our DFT code, with a search for lower electronic states, 2 runs (112 to 129 atoms): 110 to 515 s each on 16 vCPUs (AMD EPYC, Intel Xeon).", "RPBE single point on a slab in our DFT code, with a search for lower electronic states, 2 runs (112 to 129 atoms): 75 to 143 s each on 16 vCPUs (AMD EPYC, Intel Xeon).", "rev-vdW-DF2 force constants of an adsorbate by finite differences in our DFT code, 3 runs (129 atoms): 1,279 to 1,706 s each on 16 vCPUs (AMD EPYC, Intel Xeon)."]}